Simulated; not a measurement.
{"formula": "CaMnTeO6", "space_group": "P312", "property": "Raman spectrum", "method": {"name": "harmonic modes at Γ, from force constants by displacements in r²SCAN+U, and Born charges and Raman tensors by perturbation theory in PBEsol, with Placzek's formula for a powder's areas at 532 nm and 300 K, off resonance", "program": "The DFT code, with our own scripts for the modes, their symmetries and their areas", "known_error": "In our tests on 11 magnets with a gap, ten of them with a U, half of 62 measured Raman lines were met within 1.2%, and nine in ten within 3.8%."}, "notes": ["Strongest means of largest area. Widths aren't calculated, and a narrow line may stand taller.", "At third order the DFT code takes a magnet only in a GGA without a U, whose gap is usually far too narrow, and the response may then be several times too large. So the lines' areas, the permittivity and any longitudinal frequency are unsettled, and nothing that rests on them counts as a value.", "Only a few kinds of bond are examined in naming a mode's motion, so it may also stretch others.", "The magnetic order has less symmetry than the atoms, and the modes are averaged over its domains, so any splitting that it causes is left out.", "Scattering by magnons is left out.", "The values leave out spin–orbit coupling.", "The remaining notes are on the crystal's structure and ground state.", "In our tests on oxides, the gap in r²SCAN with a U missed measured ones by 0.5 eV on average, and was about as often too wide as too narrow.", "r²SCAN+U can choose the wrong magnetic order, or give one to a crystal that really has none."], "caution": "Some of these results are doubtful; see the notes after them.", "values": {"lines_allowed_by_symmetry": 11, "strongest_line_cm-1": null, "strongest_line_percent_of_area": null, "strongest_line_efficiency_1e-9_per_cm_per_sr": null, "total_efficiency_1e-9_per_cm_per_sr": null, "lines": [{"frequency_cm-1": 193, "symmetry": "E", "area_percent_of_strongest": null, "kinetic_energy_and_motion": "Ca 86%"}, {"frequency_cm-1": 248, "symmetry": "E", "area_percent_of_strongest": null, "kinetic_energy_and_motion": "O 97%"}, {"frequency_cm-1": 334, "symmetry": "E", "area_percent_of_strongest": null, "kinetic_energy_and_motion": "O 78%, Te 22%"}, {"frequency_cm-1": 349, "symmetry": "A1", "area_percent_of_strongest": null, "kinetic_energy_and_motion": "O 100%"}, {"frequency_cm-1": 395, "symmetry": "E", "area_percent_of_strongest": null, "kinetic_energy_and_motion": "Mn 53%, O 24%, Te 22%"}, {"frequency_cm-1": 486, "symmetry": "E", "area_percent_of_strongest": null, "kinetic_energy_and_motion": "O 78%, Mn 21%; stretches Mn–O"}, {"frequency_cm-1": 524, "symmetry": "E", "area_percent_of_strongest": null, "kinetic_energy_and_motion": "O 98%; stretches Mn–O"}, {"frequency_cm-1": 598, "symmetry": "E", "area_percent_of_strongest": null, "kinetic_energy_and_motion": "O 95%; stretches Te–O"}, {"frequency_cm-1": 632, "symmetry": "A1", "area_percent_of_strongest": null, "kinetic_energy_and_motion": "O 100%; stretches Mn–O"}, {"frequency_cm-1": 697, "symmetry": "E", "area_percent_of_strongest": null, "kinetic_energy_and_motion": "O 94%; stretches Te–O"}, {"frequency_cm-1": 701, "symmetry": "A1", "area_percent_of_strongest": null, "kinetic_energy_and_motion": "O 100%; stretches Te–O"}], "optical_modes_by_where_symmetry_allows_them": {"Raman": "3A1", "infrared": "5A2", "Raman and infrared": "8E"}, "mean_electronic_permittivity_in_PBEsol": null}, "structure": {"cell": {"a": 5.051, "c": 5.057}, "sites": [["Ca", "1a", 0, 0, 0], ["Mn", "1d", "1/3", "2/3", 0.5], ["Te", "1f", "2/3", "1/3", 0.5], ["O", "6l", 0.0031, 0.3732, 0.7099]], "relaxed_in": "r²SCAN+U (U = 1.7 eV on Mn)", "starting_structure": "a calculated one, made by putting other elements into a structure from the Materials Project or the Crystallography Open Database and relaxing it with the learned potential PET-OMat"}, "ground_state": {"method": "r²SCAN+U", "program": "dft", "energy_above_hull_meV_per_atom": 0, "magnetic_order": "antiferromagnetic"}, "notes_on_the_results": {"notes": ["By the unsettled areas, the line of largest area, at 701 cm⁻¹ and of symmetry A1, has an efficiency of 737 × 10⁻⁹ per cm and steradian, and 61% of the area of all the transverse lines. Together, they have 1216 × 10⁻⁹ per cm and steradian.", "In the vibration at 701 cm⁻¹, with the largest move of an atom taken as 0.1 Å, the first-order changes of length include +0.02 Å for Mn–O (1.91 Å long), +0.09 Å for Te–O (1.93 Å long) and −0.08 Å for Ca–O (2.38 Å long).", "With a least direct gap of only 1.87 eV in PBEsol, the Raman strengths are rough, and in our test a gap of 1.2 eV gave ZnO the wrong strongest line. They grow fast as a gap narrows, so any error in the gap shows in them, and a laser of 2.33 eV that is near the real gap, or above it, gives other strengths, by resonance.", "Polar modes are given at their transverse frequencies, with only the Raman area that is scattered within about 15 cm⁻¹ of those. Their longitudinal and oblique waves scatter at other frequencies, up to 722 cm⁻¹, and are left out of the lines, the total and the shares.", "A separate calculation of its harmonic spectrum, by frozen waves, found no imaginary mode at its own wavevectors."]}, "run_times": {"this_property": ["r²SCAN+U finite-difference Γ-point phonons with their ground state (36 atoms, 30 k-points, spin-polarised): 17 min on 16 vCPUs (AMD EPYC).", "PBEsol single point, 2 runs (36 atoms, spin-polarised): 24 s (30 k-points) and 73 s (98 k-points) on 16 vCPUs (Intel Xeon).", "PBEsol DFPT Raman tensors and χ⁽²⁾ with their ground state (36 atoms, 48 k-points, 4×4×4 k-mesh for the field's response in a reduced basis, spin-polarised): 39 min on 32 vCPUs (Intel Xeon).", "PBEsol DFPT permittivity and Born charges with their ground state (36 atoms, 30 k-points, further k-points of its own for the field's response, spin-polarised): 1.8 min on 16 vCPUs (Intel Xeon).", "PBEsol single point with band energies, 2 runs (36 atoms, 98 k-points, spin-polarised): 70 s (bands at 24 k-points) and 2.4 min (bands at 43 k-points) on 16 vCPUs (Intel Xeon).", "Together these used 28 vCPU-hours."]}}